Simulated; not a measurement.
{"formula": "Ba2RhIrN2", "space_group": "Pmmm", "property": "band gap", "method": {"name": "HSE06, without phonons or spin–orbit coupling, but for the values that name the coupling", "program": "dft", "known_error": "In our tests HSE06 closed several narrow gaps, of up to 0.3 eV, and an optical one of 0.75 eV. A zero can also be false where the real crystal has a lower symmetry."}, "notes": ["The calculation keeps the crystal's symmetry, so it could miss a gap that needs orbitals or charges to order, or atoms to pair."], "caution": "The crystal's structure or ground state is in some doubt; see the notes after the results.", "structure": {"cell": {"a": 3.768, "b": 3.81, "c": 8.635}, "sites": [["Ba", "2q", 0, 0, 0.2473], ["Rh", "1f", 0.5, 0.5, 0], ["Ir", "1h", 0.5, 0.5, 0.5], ["N", "1b", 0.5, 0, 0], ["N", "1g", 0, 0.5, 0.5]], "relaxed_in": "r²SCAN", "starting_structure": "a calculated one from the Open Quantum Materials Database"}, "values": {"band_gap_eV": 0.0, "band_gap_with_spin_orbit_eV": 0.0}, "ground_state": {"method": "r²SCAN", "program": "dft", "energy_above_hull_meV_per_atom": 61, "band_gap_eV": 0.0, "band_gap_with_spin_orbit_eV": 0.0, "magnetic_order": "none"}, "notes_on_the_results": {"notes": ["When HSE06 is made self-consistent with spin–orbit coupling, there is still no gap.", "The remaining notes are on the crystal's structure and ground state.", "The crystal lies 61 meV per atom above another structure of this formula, one from our own calculations in space group I4/mmm."]}, "run_times": {"this_property": ["HSE06 single point with band energies (6 atoms, 128 k-points, bands at 5 k-points): 23 s on 16 vCPUs (Intel Xeon).", "HSE06 single point (6 atoms, 128 k-points): 13 s on 16 vCPUs (AMD EPYC).", "r²SCAN+SOC single point with band energies (6 atoms, 210 k-points, with a search for the band edges over many further k-points): 13 s on 16 vCPUs (AMD EPYC).", "HSE06+SOC single point (6 atoms, 128 k-points): 79 s on 16 vCPUs (AMD EPYC).", "Together these used 34 vCPU-minutes."]}}